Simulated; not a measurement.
{"film": "amorphous Ga–Zn oxide (Ga:Zn = 2:1)", "defect": "one H in an oxygen vacancy", "series": "Single H atoms in oxygen vacancies in amorphous Ga–Zn oxide (Ga:Zn = 2:1), from site to site", "method": "Plane-wave PAW DFT in our DFT code, at the one k-point (¼, ¼, ¼) and at the film's own fixed lattice. r²SCAN found the structures, with the middle of a smooth cutoff at 330 eV in the searches and then at 540 eV. HSE06, DD-PBE0 and HISS are single points at those structures, at 510 eV. DD-PBE0 has 1/ε∞ = 0.313 of exact exchange, by the film's calculated ε∞, and HISS is a double range-separated hybrid. An even number of electrons was relaxed without spin, and then tested for a lower magnetic state in r²SCAN, but in the hybrids only at saddles with a narrow gap. \"HSE06, relaxed\" is no single point, but has each structure converged again in HSE06. At each charge DFT relaxed starting structures about the site, and for a full shell that stayed there a learned potential proposed more. The lowest form at the site was taken, which needn't be the lowest in the cell. Where hops were searched, it then settled, step by step, into any lower minimum that it reaches with its electrons kept, either over less than 0.2 eV or, if that minimum is no hop away, by a way no higher than its lowest hop. Values are for the settled form unless they say otherwise. Only forms with the H on metal were searched, and a hydroxyl beside trapped electrons may lie lower. Further electrons count as the defect's if a metal within 4.2 Å of the H has a good share of them, so their trap may be a new bond beside it. Some starts at −1 moved metals or an O by 1 to 3 Å to make room for one, and how fast such a form arises is unknown. The learned potential followed up only the first round of those starts, and only where that gave a new or lower form. A formation energy has the Fermi level at the conduction edge, counts O from ½O₂ and H from ½H₂ at rest, and has Kumagai and Oba's correction for a charge's images. A level (q/q′) is the Fermi level at which those charges tie. Levels are counted from the same method's conduction edge in the perfect cell, with its atoms at rest, so a negative one is in the gap and a positive one in the band. That edge is at Γ, from a 2×2×2 mesh. Electrons that spread over more than a quarter of the atoms are the band's, and give no value. Atoms' shares and charges, lengths and harmonic wavenumbers are r²SCAN's. A free energy adds the ideal gas and three modes for each atom that comes or goes, and no other change in the film's vibrations or edges. To see whether the glass itself had relaxed, each full shell's form was undone, with any missing O put back in the best of up to 25 holes. A form one hop away wasn't, and may include such a gain. It's the end of one of the lowest few hops, and others may end lower. In, Ga and Zn count as bonded to O within 2.65, 2.35 and 2.5 Å, and to H within 2.45, 2.2 and 2.25. A bond to O is broken or made if it passes that by 0.15 Å on both sides. Coordinates are in Å from the O, the vacant site, the H or the middle of two H.", "film's_making": "The film is modelled by 8 cubic, periodic and stoichiometric cells of 168 atoms, with no surface and no hydrogen of their own. A learned potential cooled each from a melt, at 10 K/ps from 1,900 to 700 K, at no pressure. r²SCAN relaxed the cells to zero pressure, though a cube keeps a shear stress of about 1 GPa, and aged them: it put a vacancy (neutral, and +2) or a proton at each O, or a hydride beside each metal atom, relaxed, undid that and relaxed again, and kept any form that was over 0.04 eV lower with no O–O or metal–metal bond. A wider search can still find lower ones. A sputtered or ALD film isn't made so, and its structure may differ.", "known_errors": "At 34 sites r²SCAN's search was repeated with twice the effort and another seed. Of their 60 forms, 49 kept their energy within 0.05 eV. Seven came out lower, by up to 0.4 eV (about 30% of r²SCAN's gap), and four higher, by up to 0.75. Forms in five compositions were relaxed again in cells eight times as large, in r²SCAN at the lower cutoff and with no new search. Some bare vacancies then gave their electrons to the band, and fell by 0.4 to 1.5 eV (30% of r²SCAN's gap or more), so the small cell can hold forms that a film wouldn't. They were all three neutral ones whose filled level lay within 0.3 eV of the conduction edge, three of 13 from there to 0.7, and seven of nine at +1 within 0.6, but none of 13 deeper forms. With electrons kept at the defect, 39 levels moved by 0.05 eV (root mean square; 4% of that gap), and 81 formation energies by 0.06, but 20 others, in which more than five atoms move over 0.5 Å, by 0.18 (15%). At the same structures, 16 r²SCAN levels differed in VASP by 0.04 eV, and 40 formation energies by 0.07 (root mean squares; 3 and 5% of the gap). From each method's conduction edge, 29 levels lay on average 0.57 eV higher in r²SCAN than in the RPA with G₀W₀'s edge, and 0.40 higher in HSE06 (19 and 14% of G₀W₀'s gap). DD-PBE0's and HISS's differed from the RPA's by 2 and 5% of it (root mean squares), though their gaps are 17% wider. Those tests were made before starts that rearrange the film were added at −1. With about twice the starts, that form's energy then stayed within 0.05 eV at 11 of 16 sites, fell at two, by up to 0.7 eV (about half of r²SCAN's gap), and rose at three, by up to 0.5. In cells eight times as large, 20 forms with two electrons trapped beside one H were relaxed again too. Five of the nine whose filled level lay over r²SCAN's conduction edge or within 0.3 eV of it gave them to the band, but none of 11 deeper ones. With their electrons kept, their levels moved by 0.05 eV (root mean square; 3% of r²SCAN's gap). ", "lab_check": "We found no measured thermodynamic level or formation energy of this defect in an amorphous film, so those and their trends with composition are unchecked. In crystalline ZnO, r²SCAN makes H on an O site a shallow donor, as is observed. Five of hydrogen's harmonic wavenumbers in crystalline ZnO and In₂O₃ were 5.3% from measured ones in r²SCAN (root mean square, with the stretches' anharmonicity taken out), which just misses our bar of 5%. This defect's two were 8% low and 5% high. HSE06's gap of amorphous InGaZnO₄ is 21% under measured ones, and DD-PBE0's and HISS's are 8 to 9% over.", "cell": {"atoms": "Ga48 Zn24 O96", "side_Å": 12.9, "film's_density_g/cm³": 5.08}, "site": "cell 7, site 136 (Ga2Zn), an O that was chosen at random, apart from its cell's others", "that_O_in_the_perfect_film": {"its_metals_(and_how_many_O_each_has)": "Ga at 1.80 Å (4 O), Ga at 1.84 Å (4 O), Zn at 2.13 Å (5 O)", "Bader_charge_e": -1.31, "electron's_potential_energy_over_the_mean_at_O_eV": 0.36, "atoms_within_3.5_Å_xyz": "O 0.00 0.00 0.00; Ga 1.29 -0.91 0.86; Ga 0.57 0.41 -1.70; Zn -1.10 1.42 1.15; O -2.60 0.54 0.15; O 1.29 -2.42 -0.27; O -0.16 2.83 0.16; O -0.98 0.94 -2.62; O 1.94 1.64 -1.55; O 2.84 0.18 1.03; O 0.75 -1.54 2.51; Ga -2.75 -1.26 0.48; O 0.47 1.78 2.50; O 1.31 -0.92 -2.71; Ga -2.47 1.26 -1.52; O -1.80 -2.52 1.47; Ga 3.00 1.73 -0.08"}, "cell's_gap_eV": {"r²SCAN": 1.65, "HSE06": 2.89, "DD-PBE0": 4.23, "HISS": 3.79, "HSE06, relaxed": 2.83}, "calculated_static_permittivity_in_the_correction": 10.4, "charges": [{"charge": "+1", "starting_structures": "25", "hydrogen_is": "H on metal", "hydrogen": [{"nearest_O_Å": 2.59, "its_metals": "Ga at 1.59 Å (3 O), Ga at 1.99 Å (4 O)", "Bader_charge_e": -0.42}], "from_the_chosen_site_Å": 0.46, "film's_change": {"furthest_move": "Zn by 0.57 Å", "move_over_0.5_Å": "1 Zn, 1 Ga and 1 O", "bonds_broken": "1 Zn–O", "bonds_made": "1 Ga–O and 1 Zn–O"}, "atoms_within_3.5_Å_xyz": "H 0.00 0.00 0.00; Ga 0.86 -0.93 0.95; Ga 0.48 0.37 -1.90; O -2.55 0.23 0.40; O 1.62 1.63 -1.25; Zn -1.56 1.39 1.59; O 0.76 -2.52 -0.04; O -0.49 2.58 0.43; O 2.48 0.05 1.23; O -1.31 0.73 -2.38; O 1.19 -1.18 -2.47; O 0.35 -1.50 2.64; Ga 2.68 1.65 0.20; Ga -2.74 1.05 -1.23; O 0.05 1.67 2.79", "H's_wavenumbers_cm⁻¹": [1798, 781, 704], "formation_energy_eV": {"r²SCAN": 3.28, "HSE06": 3.37, "DD-PBE0": 3.93, "HISS": 3.86, "HSE06, relaxed": 3.42}, "of_which_the_images'_correction_in_r²SCAN_eV": 0.14, "a_lower_form_one_hop_away": {"hop": "from H on metal to a hydroxyl", "barrier_in_r²SCAN_eV": 0.81, "formation_energy_eV": {"r²SCAN": 2.83, "HSE06": 2.85, "DD-PBE0": 3.46, "HISS": 3.45, "HSE06, relaxed": 2.91}}, "to_add_for_a_free_energy_eV": {"for its H, against 0.05 bar of H₂": {"100 °C": 0.32}, "note": "Those two gases can't be in equilibrium together. In H₂, water sets a far lower potential for O, which wasn't calculated."}}, {"charge": "0", "starting_structures": "11, of which 6 gave electrons to the conduction band", "hydrogen_is": "H on metal", "hydrogen": [{"nearest_O_Å": 2.533, "its_metals": "Ga at 1.62 Å (3 O), Ga at 1.75 Å (4 O)", "Bader_charge_e": -0.47}], "trapped_electrons": {"of_the_highest_filled_level": "Ga with 3 O has 21% (and gains 0.41 e), Ga with 3 O has 18% (and gains 0.34 e)", "closest_of_those_metals": "Ga–Ga at 2.80 Å, against 3.26 in the perfect film"}, "from_the_chosen_site_Å": 0.85, "film's_change": {"furthest_move": "O by 2.14 Å", "move_over_0.5_Å": "7 O, 2 Ga and 2 Zn", "bonds_broken": "4 Ga–O", "bonds_made": "4 Ga–O and 5 Zn–O"}, "trapped_electrons'_Kohn–Sham_level_eV": {"r²SCAN": -1.29, "HSE06": -2.09, "DD-PBE0": -3.33, "HISS": -2.82, "HSE06, relaxed": -1.98}, "formation_energy_eV": {"r²SCAN": 4.48, "HSE06": 4.47, "DD-PBE0": 4.55, "HISS": 4.89, "HSE06, relaxed": 4.5}}, {"charge": "−1", "starting_structures": "68, of which 26 gave electrons to the conduction band and 1 trapped their charge elsewhere in the film", "hydrogen_is": "H on metal", "hydrogen": [{"nearest_O_Å": 2.568, "its_metals": "Ga at 1.61 Å (3 O), Ga at 1.75 Å (4 O)", "Bader_charge_e": -0.47}], "trapped_electrons": {"of_the_highest_filled_level": "Ga with 3 O has 17% (and gains 0.60 e), Ga with 3 O has 17% (and gains 0.59 e)", "closest_of_those_metals": "Ga–Ga at 2.42 Å, against 3.26 in the perfect film"}, "from_the_chosen_site_Å": 0.79, "film's_change": {"furthest_move": "O by 2.18 Å", "move_over_0.5_Å": "4 O, 3 Ga and 2 Zn", "bonds_broken": "4 Ga–O", "bonds_made": "4 Ga–O and 3 Zn–O"}, "atoms_within_3.5_Å_xyz": "H 0.00 0.00 0.00; Ga 0.80 -0.75 1.18; Ga 0.51 0.49 -1.60; O -1.35 0.67 -2.08; O 1.32 2.01 -0.90; O 0.89 -2.44 0.42; O -0.29 -0.42 2.60; O 1.28 -1.08 -2.07; O -2.66 0.20 0.72; O -0.43 2.41 1.30; O 2.37 0.29 1.51; Zn -1.59 1.05 2.12; Ga -2.74 1.03 -0.89; Ga 2.52 1.93 0.48; Ga 0.90 -2.80 -1.46; Zn -0.59 3.26 -0.44", "H's_wavenumbers_cm⁻¹": [1884, 1034, 704], "trapped_electrons'_Kohn–Sham_level_eV": {"r²SCAN": -1.14, "HSE06": -1.96, "DD-PBE0": -3.16, "HISS": -2.63, "HSE06, relaxed": -1.99}, "formation_energy_eV": {"r²SCAN": 3.71, "HSE06": 3.33, "DD-PBE0": 2.84, "HISS": 3.3, "HSE06, relaxed": 3.34}, "of_which_the_images'_correction_in_r²SCAN_eV": 0.12, "to_add_for_a_free_energy_eV": {"note": "Those two gases can't be in equilibrium together. In H₂, water sets a far lower potential for O, which wasn't calculated."}}], "level_(+1/−1)_from_the_conduction_edge_eV": {"r²SCAN": 0.22, "HSE06": -0.02, "DD-PBE0": -0.55, "HISS": -0.28, "HSE06, relaxed": -0.04}, "that_level_with_the_lower_forms_one_hop_away_eV": {"r²SCAN": 0.44, "HSE06": 0.24, "DD-PBE0": -0.31, "HISS": -0.08, "HSE06, relaxed": 0.21}, "stable_charge_at_the_conduction_edge,_before_any_hop": {"r²SCAN": "+1", "HSE06": "−1", "DD-PBE0": "−1", "HISS": "−1", "HSE06, relaxed": "−1"}, "those_methods_agree_on_it": false, "formation_energy_of_this_site's_vacancy_with_no_H,_before_any_settling_elsewhere,_by_charge_eV": {"+2": {"r²SCAN": 3.6, "HSE06": 3.9, "DD-PBE0": 5.05, "HISS": 4.86, "HSE06, relaxed": 3.96}, "0": {"r²SCAN": 3.17, "HSE06": 2.94, "DD-PBE0": 3.01, "HISS": 3.2, "HSE06, relaxed": 2.96}}, "energy_of_filling_it_from_H₂,_for_each_H,_with_electrons_at_the_conduction_edge_eV": {"from charge 0 to +1": {"r²SCAN": 0.12, "HSE06": 0.43, "DD-PBE0": 0.92, "HISS": 0.67, "HSE06, relaxed": 0.46}, "from charge +2 to +1": {"r²SCAN": -0.32, "HSE06": -0.53, "DD-PBE0": -1.12, "HISS": -0.99, "HSE06, relaxed": -0.53}}, "notes": ["At charge −1, the film doesn't go back once the defect is undone, but in r²SCAN stays 0.24 eV over where it began.", "In HSE06 and relaxed HSE06, the other charge is the stable one after that hop."], "note_on_the_runs": "A run of rough relaxations has up to four, with the time of all and the steps of the longest.", "run_times": ["rough r²SCAN relaxations of a search, in our DFT code, 45 runs (168 atoms): 117 to 2,329 s each on 4 vCPUs (AMD EPYC, Intel Xeon).", "relaxations with a learned potential, and not DFT, 2 runs (168 atoms): 3 to 5 s each on one shared H100.", "r²SCAN relaxation and single point, in our DFT code, 4 runs (168 atoms): 221 to 2,345 s each on 8 vCPUs (Intel Xeon).", "single points in HSE06, DD-PBE0, HISS, with the search for lower states, in our DFT code, 3 runs (168 atoms): 38 to 151 s each on one H100.", "HSE06 relaxation and single point, in our DFT code, 3 runs (168 atoms): 21 to 68 s each on one H100.", "r²SCAN force constants by finite differences, in our DFT code, 3 runs (168 atoms): 280 to 378 s each on 8 vCPUs (Intel Xeon).", "the molecule O₂ in each method, in our DFT code (2 atoms): 43 s on one H200.", "the molecule H₂ in each method, in our DFT code (2 atoms): 56 s on one H200.", "rough r²SCAN relaxations of a search, in our DFT code (168 atoms): 8 s on one H200.", "r²SCAN relaxation and single point, in our DFT code (168 atoms): 11 s on one H200.", "single points in HSE06, DD-PBE0, HISS, with the search for lower states, in our DFT code (168 atoms): 35 s on one H200.", "HSE06 relaxation and single point, in our DFT code (168 atoms): 19 s on one H200.", "single points in r²SCAN, HSE06, DD-PBE0, HISS, with the search for lower states, in our DFT code (168 atoms): 110 s on one H200.", "single points in HSE06, with the search for lower states, in our DFT code (168 atoms): 32 s on one H200."]}